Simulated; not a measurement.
{"formula": "CaLa7", "space_group": "Fm-3m", "property": "orbital make-up of the electronic states", "method": {"name": "r²SCAN, with Löwdin's projections of the states", "program": "our DFT code", "known_error": "In our tests on 61 crystals, our DFT code and VASP agreed within 0.05 eV on a centre and 1 point on a share nine times in ten, but another choice of orbitals often changes a share by 10 to 60% of itself, and typically moves a centre by 0.1 eV, or by 0.3 for an early metal's d and 0.7 for a metal's p."}, "notes": ["Our DFT code projects the states on free atoms' orbitals, made orthogonal by Löwdin's method, and our own script averages over energy, so counts and shares are approximate.", "A shell's centre is the mean energy of the middle 80% of its filled states, over all its element's atoms, and its marks are the means around their 10% and 90% points. Its count includes its share of the bonds, so a formally empty shell has one too.", "Energies are from the Fermi level, and states are counted down to −12 eV, or −17 for La 5d. A shell may have gaps between its marks, so its centre is a mean and needn't be a level. Weight in a distant band can pull a mark far out, and the centre too.", "Densities of states are of both spins, and are converged to about 5%, except beside narrow peaks and in dips. Those at the Fermi level are averaged over about 0.1 eV, so beside a steep edge they take in its tail.", "The rest of the states lies in shells that aren't named, such as most elements' outer s, or in no orbital, as between the atoms. Most metals' empty p shells aren't projected on, so their neighbours' counts and shares take in part of that weight.", "The empty d shell of Ca is projected on for the shares, and not for the counts.", "The d shells of Ca and La are wide enough to take in part of the neighbours' states, so their weight in the filled states and at the Fermi level can be too high.", "The f shell of La is empty in the free atom, so its count is mixed in from other states, and its weight in the filled states and at the Fermi level depends much on the projection."], "values": {"filled_shells": {"La 5d": {"electrons_per_atom": 2.4, "centre_eV": -0.82, "lower_mark_eV": -1.6, "upper_mark_eV": -0.2}, "La 4f": {"electrons_per_atom": 0.1, "centre_eV": -0.52, "lower_mark_eV": -1.2, "upper_mark_eV": -0.1}}, "states_at_the_fermi_level_per_eV_per_atom": 1.03, "mean_states_per_eV_per_atom_in_ranges_from_the_fermi_level": {"−1.5 to 0 eV": 1.55, "−0.3 to 0 eV": 1.34, "0 to 0.3 eV": 1.36, "0 to 1.5 eV": 1.74}, "shares_at_the_fermi_level_percent": {"La 5d": 82, "La 4f": 8, "Ca 3d": 2, "the rest": 7}, "states_at_the_fermi_level_per_eV_per_atom_of_its_element": {"Ca 3d": 0.2, "La 5d": 0.96, "La 4f": 0.098}}, "structure": {"cell": {"a": 10.625}, "sites": [["Ca", "4a", 0, 0, 0], ["La", "4b", 0.5, 0.5, 0.5], ["La", "24d", 0, 0.25, 0.25]], "relaxed_in": "r²SCAN", "starting_structure": "a calculated one from the Alexandria database"}, "ground_state": {"method": "r²SCAN", "program": "our DFT code", "energy_above_hull_meV_per_atom": 25, "magnetic_order": "none"}, "notes_on_the_results": {"notes": ["Within 1.5 eV of the Fermi level the density of states, per eV and atom and averaged over about 0.1 eV, is highest (2.08) at +1.00 eV. Within 1.5 eV of the Fermi level it is lowest (0.99) at +0.05 eV."]}, "run_times": {"this_property": ["Our DFT code, r²SCAN single point with density of states, 2 runs (8 atoms, 6×6×6 k-mesh, 11×11×11 k-mesh for the density of states): 33 to 35 s each on 4 vCPUs (AMD EPYC).", "Of these, the runs added for the analysis of the shells (methods run: r²SCAN) used 2.2 vCPU-minutes.", "Of these, the runs added for the analysis of the Fermi level (methods run: r²SCAN) used 2.3 vCPU-minutes.", "A calculation may also rest on runs that weren't added for it."]}}